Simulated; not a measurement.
{"formula": "K8Bi2Se", "space_group": "Immm", "property": "phonon spectrum", "method": {"name": "harmonic phonons by finite displacements in r²SCAN+rVV10", "program": "The DFT code for the forces and phonopy 4.13 for the interpolation, with our own scripts for the force constants and sums", "known_error": "In our tests of r²SCAN on insulators without moments, the highest optical frequency at Γ, without any longitudinal shift, was typically 1.3% from the measured one (91 crystals) and the entropy at 298 K 1.2% (62), with nine in ten within about 6 and 4%, but one soft polar mode was 30% too low."}, "notes": ["The force constants are from frozen waves at 5 distinct wavevectors, on a superlattice that is at least 11 Å across.", "The LO–TO splitting is from Born charges and ε∞ found by perturbation theory with r²SCAN.", "The optical frequencies at Γ are without the shift of the longitudinal modes.", "The sums over the modes are given whether or not the crystal survives to each temperature, and leave out anharmonicity and thermal expansion.", "An instability between the calculated wavevectors could be missed, as could a weak one to a uniform strain.", "The Debye temperature is that of a Debye spectrum with the same mean frequency, and can lie far from the usual one, which rests on the sound waves.", "The dispersion's lines are in the reciprocal axes of the conventional cell, and run from Γ up to the wave that doubles the primitive cell. A point with * is interpolated, which is least sure for the lowest branches, and can make a real mode imaginary. At ζ = 0 the longitudinal modes have their shift for that direction.", "Wavevectors q are in the reciprocal axes of the conventional cell.", "The vibrations are calculated without spin–orbit coupling, which can shift them with such heavy atoms.", "The remaining notes are on the crystal's structure and ground state.", "The ground state's two gaps alone don't show whether spin–orbit coupling has inverted the bands.", "Without spin–orbit coupling, the gap in r²SCAN+rVV10 of a compound of Pb, Bi or Po can be far wider than the real one, as it is in PbTe and Bi₂Te₃.", "With spin–orbit coupling a gap in r²SCAN+rVV10 is usually too narrow, unless the bands are inverted, so it needn't be nearer the real one than the gap without."], "structure": {"cell": {"a": 5.989, "b": 7.945, "c": 18.124}, "sites": [["K", "4g", 0, 0.2562, 0], ["K", "4i", 0, 0, 0.2], ["K", "8l", 0, 0.2464, 0.3592], ["Bi", "4j", 0.5, 0, 0.3242], ["Se", "2b", 0, 0.5, 0.5]], "relaxed_in": "r²SCAN+rVV10", "starting_structure": "a calculated one from the Alexandria database"}, "values": {"has_imaginary_modes": false, "highest_frequency_cm-1": 165, "optical_frequencies_at_gamma_cm-1": [25, 32, 49, 50, 50, 52, 57, 65, 68, 69, 70, 74, 75, 85, 85, 85, 90, 98, 104, 105, 107, 112, 115, 120, 128, 128, 136, 136, 157, 157], "highest_longitudinal_frequency_at_gamma_cm-1": 162, "frequencies_at_zone_boundary_cm-1": {"q = (0, 0, 1)": [23, 26, 27, 36, 38, 41, 43, 44, 52, 57, 57, 61, 66, 67, 75, 80, 85, 90, 91, 94, 102, 102, 105, 109, 113, 121, 124, 125, 130, 138, 139, 148, 165], "q = (1/2, 0, 1/2)": [23, 37, 39, 42, 44, 45, 45, 46, 59, 60, 61, 63, 65, 67, 67, 70, 75, 85, 90, 90, 90, 98, 112, 113, 117, 120, 127, 128, 131, 139, 139, 155, 158], "q = (1/2, 1/2, 0)": [27, 33, 37, 41, 41, 45, 51, 52, 57, 59, 62, 63, 71, 72, 75, 82, 82, 84, 89, 91, 93, 94, 102, 107, 115, 118, 129, 131, 134, 142, 142, 148, 149], "q = (0, 1/2, 1/2)": [29, 30, 30, 35, 36, 42, 49, 54, 56, 58, 66, 67, 72, 77, 78, 78, 78, 81, 89, 91, 95, 98, 103, 115, 117, 118, 119, 128, 129, 137, 147, 148, 154]}, "dispersion_cm-1": {"(ζ, 0, 0)": {"ζ = 0": [0, 0, 0, 25, 41, 49, 50, 51, 52, 57, 65, 68, 69, 70, 75, 80, 85, 85, 85, 98, 104, 105, 105, 107, 112, 115, 120, 128, 131, 136, 136, 157, 157], "ζ = 1/2*": [25, 37, 37, 39, 40, 45, 52, 54, 56, 57, 62, 63, 66, 66, 67, 68, 76, 86, 88, 89, 94, 96, 112, 117, 118, 119, 121, 129, 133, 138, 140, 155, 158], "ζ = 1": [23, 26, 27, 36, 38, 41, 43, 44, 52, 57, 57, 61, 66, 67, 75, 80, 85, 90, 91, 94, 102, 102, 105, 109, 113, 121, 124, 125, 130, 138, 139, 148, 165]}, "(0, ζ, 0)": {"ζ = 0": [0, 0, 0, 25, 32, 49, 51, 51, 52, 57, 66, 68, 69, 74, 75, 77, 85, 85, 90, 98, 100, 104, 105, 107, 112, 115, 120, 128, 128, 136, 142, 157, 157], "ζ = 1/2*": [24, 30, 33, 36, 37, 42, 48, 51, 57, 63, 68, 70, 71, 72, 72, 79, 81, 83, 90, 91, 94, 99, 106, 114, 115, 116, 120, 126, 130, 141, 141, 148, 154], "ζ = 1": [23, 26, 27, 36, 38, 41, 43, 44, 52, 57, 57, 61, 66, 67, 75, 80, 85, 90, 91, 94, 102, 102, 105, 109, 113, 121, 124, 125, 130, 138, 139, 148, 165]}, "(0, 0, ζ)": {"ζ = 0": [0, 0, 0, 25, 32, 49, 50, 51, 52, 57, 65, 69, 70, 70, 74, 75, 85, 85, 90, 98, 99, 105, 107, 109, 112, 115, 124, 128, 128, 136, 136, 157, 162], "ζ = 1/2*": [13, 16, 22, 31, 33, 44, 47, 50, 54, 57, 58, 65, 67, 67, 77, 79, 84, 90, 90, 94, 99, 104, 107, 108, 114, 117, 126, 126, 127, 137, 137, 152, 164], "ζ = 1": [23, 26, 27, 36, 38, 41, 43, 44, 52, 57, 57, 61, 66, 67, 75, 80, 85, 90, 91, 94, 102, 102, 105, 109, 113, 121, 124, 125, 130, 138, 139, 148, 165]}}, "density_of_states": {"bin_width_cm-1": 10, "percent_of_modes": [0, 1, 4, 8, 9, 9, 10, 9, 9, 7, 5, 8, 6, 7, 4, 4, 0]}, "mean_frequency_cm-1": 85, "mean_frequency_by_element_cm-1": {"K": 94, "Bi": 52, "Se": 76}, "debye_temperature_of_the_mean_frequency_K": 163, "widest_gap_cm-1": 0, "zero_point_energy_meV_per_atom": 15.8, "vibrational_free_energy_meV_per_atom": {"50 K": 14, "100 K": 4, "200 K": -31, "298 K": -77, "600 K": -264, "1000 K": -573}, "vibrational_entropy_J_per_K_mol_atoms": {"50 K": 11.4, "100 K": 24.6, "200 K": 40.6, "298 K": 50.3, "600 K": 67.6, "1000 K": 80.3}, "isochoric_heat_capacity_J_per_K_mol_atoms": {"50 K": 15.6, "100 K": 21.7, "200 K": 24.1, "298 K": 24.5, "600 K": 24.8, "1000 K": 24.9}, "isochoric_specific_heat_at_298_K_J_per_g_K": 0.333, "mean_on_site_force_constant_N_per_m": {"K": 23, "Bi": 39, "Se": 34}, "rms_displacement_along_one_axis_at_298_K_Å": {"K": 0.209, "Bi": 0.146, "Se": 0.196}, "rms_displacement_along_one_axis_at_0_K_Å": {"K": 0.075, "Bi": 0.042, "Se": 0.062}, "rms_displacement_by_axis_at_298_K_Å": {"K": {"a": 0.202, "b": 0.213, "c": 0.212}, "Bi": {"a": 0.13, "b": 0.154, "c": 0.151}, "Se": {"a": 0.257, "b": 0.154, "c": 0.161}}}, "ground_state": {"method": "r²SCAN+rVV10", "program": "dft", "energy_above_hull_meV_per_atom": 21, "magnetic_order": "none"}, "notes_on_the_results": {"notes": ["The zone's boundary is listed only where a wave doubles the cell. The softest mode there has 67% of its kinetic energy on Bi and 33% on K, and moves the atoms mostly along a. K moves furthest.", "The spectrum has no gap wider than 6 cm⁻¹."]}, "run_times": {"this_property": ["r²SCAN+rVV10 single point, 51 runs: from 31 s (11 atoms, 192 k-points) to 2.0 min (22 atoms, 96 k-points) on 16 vCPUs, summing to 61 min.", "r²SCAN DFPT permittivity and Born charges with their ground state (11 atoms, 96 k-points, further k-points of its own for the field's response): 1.7 min on 16 vCPUs (Intel Xeon).", "phonopy, phonon spectrum and thermal properties from given force constants (11 atoms): 3 s on 4 vCPUs (AMD EPYC).", "phonopy, phonon density of states from given force constants (11 atoms): 2 s on 4 vCPUs (AMD EPYC).", "phonopy, phonon dispersion from given force constants (11 atoms): 2 s on 4 vCPUs (AMD EPYC).", "Together these used 17 vCPU-hours."]}}